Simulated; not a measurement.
{"formula": "AlRuF6", "space_group": "R-3", "property": "orbital make-up of the electronic states", "method": {"name": "r²SCAN, with Löwdin's projections of the states", "program": "our DFT code", "known_error": "In our tests on 61 crystals, our DFT code and VASP agreed within 0.05 eV on a centre and 1 point on a share nine times in ten, but another choice of orbitals often changes a share by 10 to 60% of itself, and typically moves a centre by 0.1 eV, or by 0.3 for an early metal's d and 0.7 for a metal's p."}, "notes": ["Our DFT code projects the states on free atoms' orbitals, made orthogonal by Löwdin's method, and our own script averages over energy, so counts and shares are approximate.", "A shell's centre is the mean energy of the middle 80% of its filled states, over all its element's atoms, and its marks are the means around their 10% and 90% points. Its count includes its share of the bonds, so a formally empty shell has one too.", "What a shell has below the lowest energy that is counted, as in the 2s bands of N, O and F, is left out, so its count can be short.", "Energies are from the valence-band top, and states are counted down to −12 eV. A shell may have gaps between its marks, so its centre is a mean and needn't be a level. Weight in a distant band can pull a mark far out, and the centre too.", "The shares of the highest filled and the lowest empty state are means over any states that are degenerate with them. Those within 0.3 eV can differ, since a flatter band nearby can outweigh that state.", "The rest of the states lies in shells that aren't named, such as most elements' outer s, or in no orbital, as between the atoms. Most metals' empty p shells aren't projected on, so their neighbours' counts and shares take in part of that weight.", "The remaining notes are on the crystal's structure and ground state.", "r²SCAN can choose the wrong magnetic order, or give one to a crystal that really has none."], "caution": "The crystal's structure or ground state is in some doubt; see the notes after the results.", "values": {"filled_shells": {"Al 3p": {"electrons_per_atom": 0.5, "centre_eV": -6.99, "lower_mark_eV": -7.9, "upper_mark_eV": -4.5}, "Ru 4d": {"electrons_per_atom": 6.0, "centre_eV": -2.19, "lower_mark_eV": -7.3, "upper_mark_eV": -0.1}, "F 2p": {"electrons_per_atom": 5.6, "centre_eV": -5.53, "lower_mark_eV": -7.7, "upper_mark_eV": -4.1}}, "shares_within_0.3_eV_of_the_valence_band_top_percent": {"Ru 4d": 82, "F 2p": 16, "the rest": 1}, "shares_within_0.3_eV_of_the_conduction_band_bottom_percent": {"Ru 4d": 85, "F 2p": 14, "the rest": 1}, "shares_of_the_highest_filled_state_percent": {"Ru 4d": 81, "F 2p": 17, "Al 3p": 1, "the rest": 1}, "shares_of_the_lowest_empty_state_percent": {"Ru 4d": 86, "F 2p": 12, "the rest": 2}, "other_spins_edge_below_the_valence_band_top_eV": 0.41, "other_spins_edge_above_the_conduction_band_bottom_eV": 1.32, "top_and_bottom_have_opposite_spins": false}, "structure": {"cell": {"a": 4.91, "c": 13.132}, "sites": [["Al", "3a", 0, 0, 0], ["Ru", "3b", 0, 0, 0.5], ["F", "18f", 0.0201, 0.3787, 0.7456]], "relaxed_in": "r²SCAN", "starting_structure": "a calculated one from the Alexandria database"}, "ground_state": {"method": "r²SCAN", "program": "our DFT code", "energy_above_hull_meV_per_atom": 43, "magnetic_order": "ferromagnetic", "kind_of_order_is_decided_in_this_method": false}, "notes_on_the_results": {"notes": ["The remaining notes are on the crystal's structure and ground state.", "The magnetic order is undecided, since the lowest states are too close to rank with confidence.", "Without a U, the gap in r²SCAN of a compound with moments on an open d shell can be several times too narrow.", "The ground state leaves out spin–orbit coupling, which is strong on Ru, and can change or remove the moments, and with them the order and any gap."]}, "run_times": {"this_property": ["Our DFT code, r²SCAN single point with density of states (8 atoms, 7×7×7 k-mesh, 14×14×14 k-mesh for the density of states, spin-polarised): 23 s on 16 vCPUs (AMD EPYC)."]}}